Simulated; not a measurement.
{"title": "A matched pair for the selective deposition of Ru: Ru(EtCp)(NC₄H₄), with Hacac as the inhibitor, on Ru(0001) and on SiO₂", "precursor": "Ru(EtCp)(NC₄H₄) [(ethylcyclopentadienyl)(pyrrolyl)ruthenium]", "inhibitor": "Hacac [acetylacetone (enol)]", "co-reactant": "H₂ [hydrogen]", "series": ["Selective deposition: each precursor, after Hacac [acetylacetone (enol)], on two surfaces. The first is bare Ru(0001), and the second is amorphous SiO₂ with 4.1 OH per nm²", "Selective deposition: Ru(EtCp)(NC₄H₄) [(ethylcyclopentadienyl)(pyrrolyl)ruthenium], after each inhibitor, on two surfaces. The first is bare Ru(0001), and the second is amorphous SiO₂ with 4.1 OH per nm²"], "method": "Plane-wave PAW DFT, on periodic slabs. Learned potentials quenched any glass and proposed the poses and paths, and r²SCAN+rVV10 refined the lowest, so it gives the structures, bond lengths and charges. The other functionals' energies are single points on those structures, with hybrids only where the slab has a gap. A lower pose or path may exist, and only a few sorts of first reaction were searched. On a layer those were up to three sorts at what is left of the surface, and one attack on the inhibitor.", "known_errors": "Such calculations failed our test of whether they predict a measured selectivity. A kinetic rule, which we fixed beforehand, turned their energies into a call of growth on one surface, on the other, or with no selectivity. It was right for 22 of 50 published cases (44%), where always saying “no selectivity” is right for 25. Of the 25 selective cases it got 6 and had 3 backwards, and it called 9 of the other 25 selective. Where all the functionals agreed it was right for 19 of 38. On 24 further cases it got 11, as does that same guess. This tests the slabs, the energies and that rule together, and says nothing of any one energy's accuracy. The simpler comparisons of rates that are given here weren't tested themselves, and neither they nor the methods' agreement should be read as a forecast of whether or where a film grows. Each surface is one small, ideal patch, which is taken to stay as it is. A rate is that of the most reactive site that was found, however scarce, so a face with few such sites can seem as reactive as one with many. Steps, grain boundaries, dirt, later reactions, the precursor's decomposition in the gas and the growth of nuclei are left out, so a ratio of first steps' rates isn't a film's selectivity. This method's transition states missed our check against measurements: r²SCAN+rVV10 put 18 of 19, mostly of small molecules on silicon and metals, lower against the gas than experiments do, and was off by 0.38 eV on average (76% of their mean size, or 3.7 decades in a rate at 250 °C), and rev-vdW-DF2 by 0.30 eV (59%). A second check judged r²SCAN+rVV10's mean errors by pass marks that we fixed beforehand. Its measurements are mostly of small molecules, and its desorptions mostly of weakly bound ones, near 200 K. The 55 free-energy barriers to desorption from metals were 22% off, mostly too high, which passes, but is no better than guessing one value for all (rev-vdW-DF2 was 30% off, mostly too low, and misses). Without Au and Ag r²SCAN+rVV10's error is 32%, which would miss. The 31 on bare oxides and graphite were 18% off, which passes (rev-vdW-DF2 was 29% off, and misses). The 20 prefactors of desorption were 1.5 decades off, mostly too high, which only just passes, but is no better than guessing one value for all. The 16 free-energy barriers to a first reaction on metals were 26% off, mostly too low, which misses (rev-vdW-DF2 was 26% off, mostly too low, and misses). The 14 free-energy barriers to a layer's decomposition on metals were 51% off, mostly too high, which misses, and is no better than guessing one value for all (rev-vdW-DF2 was 50% off, and misses). The worst was four times too high, in a perfect layer that left its fragments no free site, and 3 more layers gave no value. The 10 chances that a precursor reacts at a collision were 4.2 decades off, too high in 8, which misses, and is no better than guessing one value for all (rev-vdW-DF2 was 4.0 decades off, too high in 8, and misses). About half of those references are our estimates from the dose that saturates a face, whereas the calculation is for its best site. The 12 chances that H₂ or CH₄ reacts at a collision with a metal were 1.6 decades off, too high in 12, which passes (rev-vdW-DF2 was 1.0 decades off, too high in 10, and passes). The 43 full layers' densities were 27% off, which misses. On metals the outcome was right for 42 of 43 molecules that react on heating, and 18 of 27 that leave whole, which misses. Another 5 of its slowest cases hadn't ended. No rate was checked for a precursor of Mo, Ru or Hf, on a native oxide, or for any precursor on a layer. The SiO₂ slab isn't in its lowest form. The values here count from the slab as it was prepared, unless they say otherwise.", "definitions": "Energies are electronic ones, in eV, with no zero-point term. A binding energy, a top and a reaction energy count from the surface and the molecule apart, and are negative where they lie lower. A reaction's top is its highest saddle, or what stands in for one, and its products may lie higher still. Its barrier is that top above the whole molecule's bound state, as it's given. No barrier was searched between that state and the gas or a path's start, so the desorption barrier is taken as the binding's size. A reaction's values are those of the site where its path was followed, and its product may lie lower at another. A table of the fastest reaction's rates takes each method's own fastest at each temperature. But on a layer each reaction's way in from the gas was followed too, and gives the top where it's the harder step. A layer's loss counts from the intact layer, with any co-reactant apart. It's that of one of the better-held molecules, so a weaker one may go sooner, and the last ones later. A method that has no value for it is given r²SCAN+rVV10's in the fates. Those and the uptakes are a freshly dosed layer's, before any co-reactant. A star marks what is bound to the surface, and ·H a molecule or ligand that has taken up a hydrogen.", "rates": {"about": "Rates are by transition-state theory, from each named method's energies on r²SCAN+rVV10's structures, with a value for each temperature. The spread is the range of the methods' logarithms. rev-vdW-DF2 and optB88-vdW are close kin, so their agreement shows little. Gases are ideal, with their translation, rigid rotation, symmetry number and spin. Calculated vibrations are r²SCAN+rVV10's harmonic ones, of the whole molecule and of the surface's light atoms that it engages. A small imaginary one counts as real, and any under 50 cm⁻¹ is raised to that. Estimated vibrations come from a rule of ours, which turns a gas's rigid motions into soft vibrations and is fitted to calculated ones, so their prefactors are only typical ones. On 919 calculated states, most of them outside that fit, it misses the free energy's thermal part by 12% on average (about 13-fold in a rate at 280 °C), and by far more with bulky ligands, so it's shifted to match a like calculated state where there is one. For a bulky precursor that is bonded or reacting on an insulator's layer, that shift instead comes from fits of ours to how tightly its structure is held, made on about 4,000 calculated states. With each face left out in turn, they miss those states' thermal part by 5% on average (about threefold in a rate at 250 °C). They're less sure in the most crowded states, and at a top that is no saddle. On a conductor's layer the same fits are used, and are less sure, since they were made on insulators. They're corrected there by half of their mean miss on the clean face, for that precursor or else for others. Every site is taken to cover 0.2 nm², to match the calculated one, to ignore its neighbours and to trap each molecule that strikes it while it's empty. Desorption follows from that by detailed balance. “At once” marks a constant over kT/h, about 10¹³ s⁻¹, where this theory fails and no spread is given. A reaction's rate is how fast an unreacted site is converted for good, if that were its only reaction. A product can fall back until its by-product leaves, or until a further step uses it up, which is assumed to take a second. Only the time that a site spends unreacted is counted, so a rate can exceed that step's. A layer's group that leaves as a molecule counts as lost only once it's in the gas. An H atom that splits off an arriving molecule on a metal is assumed not to return. The rate includes the wait for a molecule, so it can't exceed the collisions, and methods that all reach that limit may still differ on the barrier. Tunnelling, other conformers and a weakly bound molecule's free gliding are left out, so the spread isn't the whole error. These are single steps on an ideal face, and not rates of growth.", "celsius": [150, 250, 350], "pressures_Pa": {"precursor": 10, "inhibitor": 100, "co-reactant": 100}}, "surfaces": {"Ru(0001)": {"is": "bare Ru(0001)", "work_function_eV": {"r²SCAN+rVV10": 5.15}}, "SiO₂": {"is": "amorphous SiO₂ with 4.1 OH per nm²", "note": "This is one patch of 1.5 nm² of one glass, whose sites differ from each other and from other patches'. It has strained small rings, and hollows about 5 Å deep.", "slab's_band_edges_from_the_vacuum_eV": {"r²SCAN+rVV10": {"highest_filled": -8.15, "lowest_empty": -1.93}, "HSE06-D3(BJ)": {"highest_filled": -9.09, "lowest_empty": -1.75}}}}, "precursor_on_the_clean_surfaces": {"Ru(0001)": {"cell": "1.01 nm², 64 atoms before the gas, 3×3 k-points and 510 eV", "doubts": ["Some of these results are doubtful; see the notes after them."], "whole_molecule": {"held_by": "3 bonds between its Ru and the face's Ru, 1 bond between its N and the face's Ru and 4 bonds between its C and the face's Ru", "shortest_distances_Å": {"its Ru to the face's Ru": 2.59, "its N to the face's Ru": 2.06, "its C to the face's Ru": 2.23}, "its_most_stretched_bond": "Ru–C, by 99%", "bader_charge_of_the_bound_molecule_e": -0.42, "binding_energy_eV": {"r²SCAN+rVV10": -4.36, "rev-vdW-DF2": -3.93, "optB88-vdW": -3.88, "spread": "0.48 eV (11%)"}, "vibrations": "calculated", "desorption": {"log10_prefactor_per_second_at_250_C": 18.6, "log10_rate_constant_per_second": {"r²SCAN+rVV10": [-33.1, -23.2, -16.5], "rev-vdW-DF2": [-28.1, -19.1, -13.1], "optB88-vdW": [-27.4, -18.6, -12.6], "spread": [5.7, 4.6, 3.9]}}}, "fastest_reaction_by_r²SCAN+rVV10_at_250_C": {"equation": "Ru(EtCp)(NC₄H₄) → C₁₁H₁₂NRu* + H*, by C–H scission", "doubts": ["Some of these results are doubtful; see the notes after them."], "sort": "scission of one of its C–H bonds", "lengths_at_its_top_Å": {"C–H, parting": 1.48}, "bader_charge_of_the_gas's_atoms_at_its_end_e": -0.92, "reaction_energy_eV": {"r²SCAN+rVV10": -4.1, "rev-vdW-DF2": -3.65, "optB88-vdW": -3.49, "spread": "0.61 eV (15%)"}, "vibrations": "calculated and estimated", "log10_prefactor_per_second_at_250_C": 13.3, "notes_on_the_results": {"doubts": ["By r²SCAN+rVV10 at 250 °C its H could return within a second, so its rate holds only if that H is carried off.", "On its path the molecule comes near its periodic image, so the values include that contact."]}}, "other_reactions": [{"equation": "Ru(EtCp)(NC₄H₄) → Ru(EtCp)* + NC₄H₄*", "doubts": ["Some of these results are doubtful; see the notes after them."], "r²SCAN+rVV10": {"reaction_energy_eV": -3.98}, "notes_on_the_results": {"doubts": ["At 250 °C its product mostly falls back.", "One of its bonds parts where no saddle was located, so its saddle is that of another stage.", "On its path the molecule comes near its periodic image, so the values include that contact."]}}], "notes_on_the_results": {"doubts": ["The bound molecule comes within 2.4 Å of its periodic image, so its energy includes that contact.", "The bound molecule has a bond far longer than in the gas (Ru–C, by 99%), so it's only loosely called whole. Its binding, and the barriers that count from it, are those of a molecule that has already opened or partly come apart."]}}, "SiO₂": {"cell": "1.45 nm², 101 atoms before the gas, 1×1 k-points and 540 eV", "whole_molecule": {"held_by": "2 hydrogen bonds between its N and the face's H", "shortest_distances_Å": {"its N to the face's H": 1.61}, "bader_charge_of_the_bound_molecule_e": 0.1, "binding_energy_eV": {"r²SCAN+rVV10": -1.49, "rev-vdW-DF2": -1.44, "optB88-vdW": -1.76, "HSE06-D3(BJ)": -1.63, "ωB97M-V": -1.49, "spread": "0.32 eV (21%)"}, "vibrations": "calculated", "desorption": {"log10_prefactor_per_second_at_250_C": 18.8, "log10_rate_constant_per_second": {"r²SCAN+rVV10": [2.0, 5.2, 7.4], "rev-vdW-DF2": [2.6, 5.7, 7.8], "optB88-vdW": [-1.1, 2.7, 5.3], "HSE06-D3(BJ)": [0.4, 3.9, 6.3], "ωB97M-V": [2.0, 5.3, 7.4], "spread": [3.7, 3.0, 2.5]}}}, "fastest_reaction_by_r²SCAN+rVV10_at_250_C": {"equation": "O–H* + Ru(EtCp)(NC₄H₄) → O–Ru(EtCp)* + pyrrole", "doubts": ["Its rate, and any one energy for its whole equation, let the by-product leave as the product takes its settled form, which has more bonds to the face. No barrier to that was searched for, so the rate is an upper limit."], "sort": "exchange of its NC₄H₄ with the face's O–H", "lengths_at_its_top_Å": {"O–H, parting": 1.65, "H–N, forming": 1.05, "Ru–O, forming": 2.64}, "reaction_energy_with_the_by_product_in_the_gas_eV": {"r²SCAN+rVV10": 0.42, "rev-vdW-DF2": 0.45, "optB88-vdW": 0.11, "HSE06-D3(BJ)": 0.37, "ωB97M-V": 0.42, "spread": "0.34 eV (81%)"}, "vibrations": "calculated", "log10_prefactor_per_second_at_250_C": 12.6, "notes_on_the_results": {"doubts": ["A path with a saddle 0.73 eV lower was passed over, for its poorer product or its other stages."]}}, "other_reactions": [{"equation": "O–H* + Ru(EtCp)(NC₄H₄) → O–Ru(NC₄H₄)* + EtCpH", "doubts": ["Its rate, and any one energy for its whole equation, let the by-product leave as the product takes its settled form, which has more bonds to the face. No barrier to that was searched for, so the rate is an upper limit.", "Some of these results are doubtful; see the notes after them."], "r²SCAN+rVV10": {"reaction_energy_with_the_by_product_in_the_gas_eV": 1.74}, "notes_on_the_results": {"doubts": ["Another proposed path, which might be lower, came to nothing in DFT."]}}]}}, "inhibitor_on_the_clean_surfaces": {"Ru(0001)": {"cell": "1.01 nm², 64 atoms before the gas, 3×3 k-points and 540 eV", "whole_molecule": {"held_by": "4 bonds between its C and the face's Ru, 2 bonds between its O and the face's Ru and 1 bond between its H and the face's Ru", "shortest_distances_Å": {"its C to the face's Ru": 2.18, "its O to the face's Ru": 2.11, "its H to the face's Ru": 1.83}, "its_most_stretched_bond": "C–H, by 9%", "bader_charge_of_the_bound_molecule_e": -0.6, "binding_energy_eV": {"r²SCAN+rVV10": -2.17, "rev-vdW-DF2": -1.67, "optB88-vdW": -1.52, "spread": "0.65 eV (30%)"}, "vibrations": "calculated", "desorption": {"log10_prefactor_per_second_at_250_C": 20.0, "log10_rate_constant_per_second": {"r²SCAN+rVV10": [-6.1, -1.1, 2.3], "rev-vdW-DF2": [-0.2, 3.7, 6.3], "optB88-vdW": [1.5, 5.1, 7.5], "spread": [7.6, 6.2, 5.2]}}}, "fastest_reaction_by_r²SCAN+rVV10_at_250_C": {"equation": "Hacac → C₅H₇O₂* + H*, by C–H scission", "doubts": ["Some of these results are doubtful; see the notes after them."], "sort": "scission of one of its C–H bonds", "lengths_at_its_top_Å": {"C–H, parting": 1.39}, "bader_charge_of_the_gas's_atoms_at_its_end_e": -1.01, "barrier_eV": {"r²SCAN+rVV10": 0.03, "rev-vdW-DF2": 0.03, "optB88-vdW": 0.06, "spread": "0.03 eV"}, "vibrations": "calculated", "notes_on_the_results": {"doubts": ["Its reaction energy is that of a lower form of the product, to which no way was calculated."]}}, "log10_rate_of_the_fastest_reaction_per_site_per_second": {"r²SCAN+rVV10": [5.4, 5.4, 5.3], "rev-vdW-DF2": [5.4, 5.4, 5.3], "optB88-vdW": [5.4, 5.4, 5.3], "spread": [0.0, 0.0, 0.0]}, "other_reactions": [{"equation": "Hacac → acac* + H*, by O–H scission", "doubts": ["Some of these results are doubtful; see the notes after them."], "notes_on_the_results": {"doubts": ["Its reaction energy is that of a lower form of the product, to which no way was calculated."]}}]}, "SiO₂": {"cell": "1.45 nm², 101 atoms before the gas, 1×1 k-points and 540 eV", "whole_molecule": {"held_by": "1 hydrogen bond between its O and the face's H", "shortest_distances_Å": {"its O to the face's H": 1.67}, "bader_charge_of_the_bound_molecule_e": 0.05, "binding_energy_eV": {"r²SCAN+rVV10": -1.15, "rev-vdW-DF2": -1.07, "optB88-vdW": -1.32, "HSE06-D3(BJ)": -1.18, "ωB97M-V": -1.15, "spread": "0.25 eV (22%)"}, "vibrations": "calculated", "desorption": {"log10_prefactor_per_second_at_250_C": 18.1, "log10_rate_constant_per_second": {"r²SCAN+rVV10": [5.5, 7.9, 9.5], "rev-vdW-DF2": [6.5, 8.7, 10.2], "optB88-vdW": [3.5, 6.3, 8.2], "HSE06-D3(BJ)": [5.1, 7.6, 9.3], "ωB97M-V": [5.5, 7.9, 9.6], "spread": [3.0, 2.4, 2.0]}}}, "fastest_reaction_by_r²SCAN+rVV10_at_250_C": {"equation": "OH* + Hacac → acac* + H₂O", "doubts": ["Some of these results are doubtful; see the notes after them."], "sort": "condensation of its O–H with the face's O–H group", "lengths_at_its_top_Å": {"O–H, parting": 1.37, "Si–O, parting": 1.82, "H–O, forming": 1.07, "Si–O, forming": 1.77}, "barrier_eV": {"r²SCAN+rVV10": 1.35, "rev-vdW-DF2": 1.36, "optB88-vdW": 1.5, "HSE06-D3(BJ)": 1.45, "ωB97M-V": 1.43, "spread": "0.15 eV (11%)"}, "desorption_barrier_of_the_by_product_eV": {"r²SCAN+rVV10": 0.53, "rev-vdW-DF2": 0.36, "optB88-vdW": 0.45, "HSE06-D3(BJ)": 0.33, "ωB97M-V": 0.49, "spread": "0.20 eV (38%)"}, "vibrations": "calculated", "log10_prefactor_per_second_at_250_C": 11.8, "notes_on_the_results": {"doubts": ["A stretch of its way has no located saddle, and a higher one may lie there."]}}, "log10_rate_of_the_fastest_reaction_per_site_per_second": {"r²SCAN+rVV10": [-4.3, -3.6, -3.2], "rev-vdW-DF2": [-5.4, -4.6, -4.0], "optB88-vdW": [-4.3, -3.5, -3.0], "HSE06-D3(BJ)": [-4.3, -4.2, -3.7], "ωB97M-V": [-4.2, -4.0, -3.8], "spread": [1.2, 1.1, 1.0]}, "other_reactions": [{"equation": "Hacac → acac* + H*, by O–H scission, opening one of the face's Si–O bonds", "notes_on_the_results": {"doubts": ["At 250 °C its product mostly falls back."]}}]}}, "inhibitor_layers": {"Ru(0001)": {"form": "a layer of C₅H₇O₂ from Hacac, held by C–Ru and O–Ru bonds (Hacac → C₅H₇O₂* + ½ H₂)", "molecules_in_the_cell": 4, "molecules_per_nm2": 2.5, "height_Å": 4.5, "bonds_to_the_face": {"C–Ru": {"for_each_molecule": 3.0, "mean_Å": 2.25}, "O–Ru": {"for_each_molecule": 1.8, "mean_Å": 2.17}}, "share_of_the_face_hidden_from_above": 0.89, "widest_opening_from_above_Å": 1.5, "widest_opening_with_one_missing_Å": 3.9, "energy_of_adding_the_first_eV": {"r²SCAN+rVV10": -2.35, "rev-vdW-DF2": -1.91, "optB88-vdW": -1.8, "spread": "0.55 eV (23%)"}}, "SiO₂": {"doubts": ["Some of these results are doubtful; see the notes after them."], "molecules_in_the_cell": 1, "molecules_per_nm2": 0.7, "height_Å": 4.3, "bonds_to_the_face": {"O–Si": {"for_each_molecule": 2.0, "mean_Å": 1.82}}, "hydrogen_bonds": {"the face's O–H to its O": {"for_each_molecule": 1.0, "mean_Å": 1.97}}, "share_of_the_face_hidden_from_above": 0.24, "widest_opening_from_above_Å": 8.0, "face's_protons_left_in_the_cell": {"O–H": 7}, "energy_of_adding_the_first_eV": {"r²SCAN+rVV10": -1.19, "rev-vdW-DF2": -1.0, "optB88-vdW": -1.19, "HSE06-D3(BJ)": -1.16, "ωB97M-V": -1.25, "spread": "0.25 eV (21%)"}, "notes_on_the_results": {"doubts": ["By r²SCAN+rVV10 this form wouldn't be taken up in 100 s at 100 Pa and then stay for a second, between 100 and 300 °C, so the layer may not form.", "The layer that we call full hides 24% of the face, not counting the face's own groups, and has an opening 8.0 Å wide. One more molecule can be added, and only our criterion on its energy stops the layer there."]}}}, "precursor_on_a_full_layer": {"Ru(0001)": {"cell": "1.57 nm², with 156 atoms in the slab and its layer, 2×2 k-points and a cutoff of 540 eV", "whole_molecule": {"held_by": "no bond or hydrogen bond, going by distances", "shortest_distances_Å": {"its H to an inhibitor's O": 2.33}, "height_of_its_Ru_above_the_undisturbed_layer's_highest_heavy_atom_Å": 0.0, "bader_charge_of_the_bound_molecule_e": 0.0, "binding_energy_eV": {"r²SCAN+rVV10": -0.93, "rev-vdW-DF2": -0.83, "optB88-vdW": -1.12, "spread": "0.29 eV (31%)"}, "vibrations": "estimated", "desorption": {"log10_prefactor_per_second_at_250_C": 18.0, "log10_rate_constant_per_second": {"r²SCAN+rVV10": [8.2, 10.1, 11.3], "rev-vdW-DF2": [9.4, 11.1, 12.2], "optB88-vdW": [6.0, 8.3, 9.8], "spread": [3.4, 2.8, 2.4]}}}, "fastest_reaction_by_r²SCAN+rVV10_at_250_C": {"equation": "Ru(EtCp)(NC₄H₄) → C₁₁H₁₂NRu* + H*, by C–H scission", "doubts": ["Some of these results are doubtful; see the notes after them."], "sort": "scission of one of its C–H bonds", "lengths_at_its_top_Å": {"C–H, parting": 1.45}, "reaction_energy_eV": {"rev-vdW-DF2": 0.81, "optB88-vdW": 0.57}, "vibrations": "estimated", "log10_prefactor_per_second_at_250_C": 12.5, "notes_on_the_results": {"doubts": ["By r²SCAN+rVV10 at 250 °C its H could return within a second, so its rate holds only if that H is carried off.", "Its saddle wasn't followed down to the reactants and the products.", "The search moved inhibitors by up to 2.0 Å across the face, and the energies include that. No barrier to those moves was calculated, so the layer may block more than this shows.", "Other bonds changed too, or an inhibitor was pushed up, and the energies include that."]}}, "other_reactions": [{"equation": "Ru(EtCp)(NC₄H₄) → Ru(EtCp)* + NC₄H₄*", "doubts": ["Some of these results are doubtful; see the notes after them."], "r²SCAN+rVV10": {"reaction_energy_eV": 0.84}, "notes_on_the_results": {"doubts": ["At 250 °C its product mostly falls back.", "Its saddle wasn't followed down to the reactants and the products.", "The search moved inhibitors by up to 4.0 Å across the face, and the energies include that. No barrier to those moves was calculated, so the layer may block more than this shows."]}}]}, "SiO₂": "It wasn't calculated, since this layer isn't shown to stay at any of these temperatures, by any of the methods."}, "precursor_on_a_layer_with_one_molecule_missing": {"Ru(0001)": {"cell": "1.57 nm², with 142 atoms in the slab and its layer, 2×2 k-points and a cutoff of 540 eV", "not_searched": ["No further reaction was searched, since in the learned potential the precursor reacts freely with the face itself."], "whole_molecule": {"held_by": "bonding of its N to the face's Ru", "shortest_distances_Å": {"its N to the face's Ru": 2.23}, "height_of_its_Ru_above_the_undisturbed_layer's_highest_heavy_atom_Å": 1.6, "bader_charge_of_the_bound_molecule_e": 0.05, "binding_energy_eV": {"r²SCAN+rVV10": -1.4, "rev-vdW-DF2": -1.14, "optB88-vdW": -1.35, "spread": "0.26 eV (19%)"}, "vibrations": "estimated", "desorption": {"log10_prefactor_per_second_at_250_C": 18.3, "log10_rate_constant_per_second": {"r²SCAN+rVV10": [2.4, 5.5, 7.5], "rev-vdW-DF2": [5.5, 8.0, 9.6], "optB88-vdW": [3.0, 5.9, 7.9], "spread": [3.1, 2.5, 2.1]}}}, "fastest_reaction_by_r²SCAN+rVV10_at_250_C": {"equation": "Ru(EtCp)(NC₄H₄) → Ru(EtCp)* + NC₄H₄*", "doubts": ["Some of these results are doubtful; see the notes after them."], "sort": "scission of its Ru–NC₄H₄ bond", "lengths_at_its_top_Å": {"Ru–N, parting": 3.11, "Ru–C, parting": 2.92}, "reaction_energy_eV": {"r²SCAN+rVV10": -1.37, "rev-vdW-DF2": -1.28, "optB88-vdW": -1.7, "spread": "0.42 eV (31%)"}, "vibrations": "estimated", "log10_prefactor_per_second_at_250_C": 13.9, "notes_on_the_results": {"doubts": ["By r²SCAN+rVV10 at 250 °C its product mostly falls back, so its rate rests on the assumed further step, and would be higher if that is quicker, as when its parts move apart on the metal or one of them desorbs.", "The search moved inhibitors by up to 2.4 Å across the face, and the energies include that. No barrier to those moves was calculated, so the layer may block more than this shows."]}}, "log10_rate_of_the_fastest_reaction_per_site_per_second": {"r²SCAN+rVV10": [1.3, 0.0, -2.0], "rev-vdW-DF2": [1.9, -0.9, -2.8], "optB88-vdW": [4.2, 3.1, 0.6], "spread": [2.9, 4.0, 3.4]}}, "SiO₂": "It wasn't calculated, since this layer isn't shown to stay at any of these temperatures, by any of the methods."}, "comparison": {"about": "These are calculated steps on ideal slabs, and no forecast of whether or where a film grows, even where the methods agree. A rule that we built on such steps called 22 of 50 published cases of selective deposition rightly (44%), where always saying “no selectivity” gets 25. What follows comes from the same states as the rates above. The precursor's uptake is how often an empty site gains it for at least a second. Where the bound molecule stays that long, every collision is assumed to count, less any that a calculated saddle before that state turns back. Otherwise it's the collisions times the chance of its likeliest reaction that leaves its central atom there. It has a range where a product can fall back or carry that atom off, or where the whole molecule, if it ignored its neighbours, would fill most sites but leaves within a second, as the further step that uses that state up takes a second or no time. Where r²SCAN+rVV10 has a by-product leave within that second, its calculated exit is the further step, and gives no range. By our own criterion the inhibitor stays where a lone molecule takes the layer's form within 100 s at 100 Pa, and then can't return to the gas within a second. A form that loses an H to a metal, or an acidic one to a bare metallic nitride's N or a metal's adsorbed O (whose hop to the metal is assumed), stays instead unless it's over 0.2 eV uphill in free energy, with that H adsorbed or gone as H₂ at 0.1 Pa, and always where we lack the H's energy. The layer is then taken to be complete, unless heat removes one of its molecules, or takes one over the top of a scission on a metal (other than a β hydrogen's), within a second, which may only thin it, and the precursor then has no rate. Nor has it where a form that wouldn't last crosses such a top, or loses one of two fragments other than H, sooner than it returns to the gas. Otherwise, where no form stays the surface is taken to be clean, though a few molecules may still break there, and where only another form does, whose layer wasn't calculated, the precursor has no rate. A layer is full by our own cut-off on what a further molecule gains, and a missing molecule's site is as it was before the inhibitor came. Further bonds, cross-links and reactions of a molecule's leftover ligands are left out, and only a few sorts of loss were searched. A form that has given off a by-product is assumed not to return, though on a hydroxylated oxide it might, by taking a neighbouring OH's proton.", "the_inhibitor's_fate": {"Ru(0001)": {"note": "These leave out its decomposition, which has no calculated rate.", "r²SCAN+rVV10": ["stays unless it decomposes", "stays unless it decomposes", "stays unless it decomposes"], "rev-vdW-DF2": ["stays unless it decomposes", "stays unless it decomposes", "stays but may not fill its layer"], "optB88-vdW": ["stays unless it decomposes", "stays unless it decomposes", "stays but may not fill its layer"]}, "SiO₂": {"r²SCAN+rVV10": ["reacts too slowly to stay", "doesn't stay", "doesn't stay"], "rev-vdW-DF2": ["reacts too slowly to stay", "doesn't stay", "doesn't stay"], "optB88-vdW": ["reacts too slowly to stay", "doesn't stay", "doesn't stay"], "HSE06-D3(BJ)": ["reacts too slowly to stay", "doesn't stay", "doesn't stay"], "ωB97M-V": ["reacts too slowly to stay", "reacts too slowly to stay", "doesn't stay"]}}, "log10_of_the_precursor's_uptake_on_Ru(0001)_over_that_on_SiO₂": {"without the inhibitor": {"r²SCAN+rVV10": ["0.0 to 5.6", 4.6, 4.0], "rev-vdW-DF2": ["0.0 to 5.9", 4.8, 4.2], "optB88-vdW": [0.0, "0.0 to 1.6", 1.5], "spread": [5.9, 4.8, 2.7]}}, "at_250_C": {"the inhibitor": "By r²SCAN+rVV10, on Ru(0001) the inhibitor stays unless it decomposes, and on SiO₂ it doesn't stay. On Ru(0001) no rate is given for the layer's loss by heat or H₂. On SiO₂ the inhibitor would react in about 10^3.6 s, so a longer dose or a slightly lower barrier would leave some of it. The film's own surface is like Ru(0001), so in this model further doses of the inhibitor would fare on the film as they do there.", "without the inhibitor": "By r²SCAN+rVV10, on Ru(0001) the precursor binds by 4.4 eV and stays, and is assumed to be taken up at every collision, which is an upper limit, as any barrier on its way in is left out. On Ru(0001) its bound state already has a bond far longer than in the gas, and so is partly reacted. On SiO₂ the precursor is taken up by reacting (O–H* + Ru(EtCp)(NC₄H₄) → O–Ru(EtCp)* + pyrrole), at about 10^0 s⁻¹. On SiO₂ part of that reaction's way has no calculated top, so the rate may be too high. On SiO₂ that reaction may have an easier way than the one that is given, so the rate may be too low. Its calculated uptake is at least tenfold faster on Ru(0001) by r²SCAN+rVV10 and rev-vdW-DF2, but left undecided between the two by optB88-vdW. It's over 1 s⁻¹ on both by optB88-vdW."}}, "run_times": {"about": "Measured hours of all the calculations that this pair draws on, most of which other records share. A card is a GPU.", "programs": ["dft", "dft", "PET-MAD-S 1.6.0", "dft-python", "simple-dftd3 1.7"], "r²SCAN+rVV10": {"core_hours": 1871.51}, "rev-vdW-DF2": {"core_hours": 231.29}, "optB88-vdW": {"core_hours": 212.3}, "HSE06-D3(BJ)": {"core_hours": 24.46, "card_hours": 0.06}, "ωB97M-V": {"core_hours": 208.99, "card_hours": 0.12}, "searches, and other runs": {"core_hours": 719.65, "card_hours": 0.33}}}